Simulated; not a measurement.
{"formula": "Li2W2O7", "space_group": "P-1", "property": "effective masses", "method": {"name": "r²SCAN without spin–orbit coupling or phonons, as the bare bands' conductivity masses, averaged over each edge's carriers at 300 K", "program": "The DFT code and BoltzTraP2 26.3.1"}, "notes": ["A carrier's mass is the harmonic mean over directions.", "The distance to the next band is the least at one k-point, among the states within 0.1 eV of the edge.", "A density-of-states mass gives the effective density of states at 300 K, and can lie under the conductivity mass where a band isn't parabolic.", "Coordinates of k are in the reciprocal axes of the conventional cell.", "The remaining notes are on the crystal's structure and ground state.", "In a wide-gap oxide of Ti, V, Nb, Ta, Mo or W, the gap in r²SCAN is typically 0 to 15% below the measured edge of absorption, by our tests."], "caution": "Some of these results are doubtful; see the notes after them.", "structure": {"cell": {"a": 5.06, "b": 7.05, "c": 8.33, "alpha": 69.66, "beta": 77.45, "gamma": 84.83}, "sites": [["Li", "2i", 0.1409, 0.5024, 0.2667], ["Li", "2i", 0.3094, 0.2393, 0.9046], ["W", "2i", 0.1873, 0.9508, 0.3354], ["W", "2i", 0.3017, 0.7465, 0.822], ["O", "2i", 0.0497, 0.1065, 0.1323], ["O", "2i", 0.0798, 0.7119, 0.3679], ["O", "2i", 0.1789, 0.5216, 0.8201], ["O", "2i", 0.1801, 0.9144, 0.5749], ["O", "2i", 0.353, 0.2523, 0.2999], ["O", "2i", 0.3554, 0.6868, 0.0362], ["O", "2i", 0.4608, 0.0622, 0.766]], "relaxed_in": "r²SCAN", "starting_structure": "a measured one from the Crystallography Open Database"}, "values": {"electron_mass_mₑ": 8.6, "electron_masses_by_direction_mₑ": {"at 5° from a": 5.5, "at 20° from the normal to the ab plane": 7.8, "at 20° from [1−1−1]": 27}, "electron_density_of_states_mass_mₑ": 6.0, "effective_density_of_conduction_states_at_300_K_per_cm3": 3.7e+20, "conduction_bottom_at": "zone-boundary point k = (0.5, 0.5, 0.5)", "distance_to_the_next_conduction_band_eV": 0.17, "hole_mass_mₑ": 8.2, "hole_masses_by_direction_mₑ": {"at 5° from [101]": 3.8, "at 30° from the normal to the bc plane": 15, "at 16° from b": 29}, "hole_density_of_states_mass_mₑ": 11, "effective_density_of_valence_states_at_300_K_per_cm3": 9.5e+20, "valence_top_at": "zone-boundary point k = (0.5, 0.5, 0)", "distance_to_the_next_valence_band_eV": 0.01}, "ground_state": {"method": "r²SCAN", "program": "dft", "energy_above_hull_meV_per_atom": 0, "magnetic_order": "none"}, "notes_on_the_results": {"on_the_method": {"known_error": "We have no test on bands as narrow as its electrons' and holes', whose masses depend strongly on the functional, and whose real carriers often hop as small polarons."}}, "run_times": {"this_property": ["r²SCAN single point with band energies, 5 runs (22 atoms, 45 k-points): from 9 s (bands at 42 k-points) to 25 s (bands at 298 k-points) on 16 vCPUs (AMD EPYC), summing to 83 s.", "BoltzTraP2, band interpolation and Boltzmann transport (22 atoms, 9 bands, 406 irreducible k-points): 8 s on 4 vCPUs (AMD EPYC).", "Together these used 23 vCPU-minutes."]}}